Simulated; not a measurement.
{"material": "amorphous B₂O₃ on monolayer WS₂", "family": "amorphous insulators on monolayer channels", "design": {"channel": "WS2", "host": "B", "guest": null, "share": 0.4, "nitrogen": 0}, "what": "one periodic stack of amorphous B₂O₃ and monolayer WS₂, with two interfaces", "formula": "W12B58H8O91S24", "method": "A stack is periodic, with one perfect trigonal prismatic sheet of 12 formula units between the two faces of a film of the insulator. The film was melted and quenched alone by the learned potential PET-MAD, with every mass set to 25 u, and four hydrogens on each face, which extra anions balance (two H₂O in an oxide). Restraints kept it within 21 Å, the anions apart, and each hydrogen on an anion near its face. That potential, with D3's dispersion, laid the sheet on the film and set the stack's height. Then r²SCAN+rVV10 relaxed its atoms for up to about eight steps at Γ, and r²SCAN at one other k-point lined up the sheet and the film's middle by the potentials at their atoms. The insulator's edges are medians over 6 cells of the glass alone, which PET-MAD quenched and r²SCAN relaxed. They are from PBE0 with 1/ε∞ of exact exchange, in one snapshot of PET-MAD's zero-point and 300 K vibrations. The sheet is cut from the 2H crystal, as r²SCAN+rVV10 relaxes that. Its edges are the free sheet's in HSE06, each moved as spin–orbit coupling moves r²SCAN's. The code is our DFT code, but for the crystal, the spin–orbit shifts and the glass's ε∞, which are VASP's.", "check_against_measurements": {"summary": "This method failed its check, against 20 barriers for holes by photoemission on MoS₂ and WS₂ of one or more layers. A change of insulator was 1.31 eV off (root mean square), where 0.5 was allowed and predicting no change gives 1.28. The values were 1.0 eV off, and the worst, one each of TiO₂ and ZnO, 2.5 eV. Three changes of channel on silica were 0.95 eV off, against 0.57. Six conduction edges by internal photoemission were from 0.4 eV too low to 1.4 eV too high. These figures are from before hydrogen was tethered to the anions in the melt. The channel's gap, which the barrier for electrons subtracts, is unchecked, as are the density, the permittivity and the bonds.", "properties": {}}, "caveats": ["The barriers rest on the dipoles of the film's faces, which the potential and the assumed amount of hydrogen set, and the standard errors leave that out. The potential feels no long-range field, and nothing keeps a film unpolarised. So a stack's barriers are for the film's middle, between faces whose own can differ by 2 eV. An insulator that is grown on a sheet may meet it quite differently, and its screening of the sheet's gap isn't included.", "A stack has a gap if r²SCAN gives it over 0.3 eV at its one k-point. The others are averaged in, and the mean is unsound if they are the majority.", "By our own rule, a cell is partly crystallised if its cations' strongest Bragg peak is over half a perfect crystal's. Glassy ones have 0.15 to 0.4 of it, and some lie between.", "The hybrid's gaps of these glasses can miss those of real films by about 2 eV either way. Silica's is 9.9 eV against a measured 8.9 (Afanas'ev and Stesmans, 2000).", "The quick quench leaves defects in some films, such as molecules of water, or silicon with under four anions."], "this_stack": {"electron_barrier_ev": 4.991, "hole_barrier_ev": 3.303, "r2scan_gap_at_one_k_point_ev": 0.002}, "mean_of_all_stacks": {"electron_barrier_ev": 3.648, "hole_barrier_ev": 4.646, "percent_with_a_gap": 93.75}, "partly_crystallised": false, "strongest_bragg_peak_of_the_cations": 0.149, "closest_pair_across_without_hydrogen": {"atoms": "S–O", "angstrom": 2.9}, "hydrogens_on_no_anion": 0, "oxygens_with_two_or_more_hydrogens": 1, "quench_ps": 15.3, "structure_from_learned_potential": {"lattice_angstrom": [[10.97, 0.0, 0.0], [-5.485, 9.5, 0.0], [0.0, 0.0, 26.87]], "sites_fractional": [["W", 0.179, 0.6608, 0.0605], ["S", 0.8452, 0.3274, 0.0027], ["S", 0.8458, 0.3283, 0.1192], ["W", 0.3452, 0.9943, 0.0615], ["S", 0.0118, 0.6604, 0.0026], ["S", 0.0131, 0.6604, 0.1182], ["W", 0.1777, 0.1605, 0.062], ["S", 0.8453, 0.8273, 0.0027], ["S", 0.8455, 0.8286, 0.1188], ["W", 0.3453, 0.4943, 0.0621], ["S", 0.0136, 0.1616, 0.0028], ["S", 0.0106, 0.1609, 0.1195], ["W", 0.5123, 0.8282, 0.0617], ["S", 0.1801, 0.4941, 0.0034], ["S", 0.1774, 0.4946, 0.1193], ["W", 0.5126, 0.3278, 0.0623], ["S", 0.1787, 0.9956, 0.0039], ["S", 0.1772, 0.9928, 0.1197], ["W", 0.6789, 0.6612, 0.0613], ["S", 0.3455, 0.3271, 0.0049], ["S", 0.3445, 0.3275, 0.1203], ["W", 0.8452, 0.9949, 0.0608], ["S", 0.5111, 0.6605, 0.0036], ["S", 0.5128, 0.6619, 0.1198], ["W", 0.6785, 0.1611, 0.0612], ["S", 0.3468, 0.8285, 0.0034], ["S", 0.3441, 0.827, 0.1193], ["W", 0.8451, 0.4939, 0.0609], ["S", 0.5111, 0.1613, 0.0035], ["S", 0.5119, 0.1603, 0.1199], ["W", 0.0116, 0.8271, 0.061], ["S", 0.6778, 0.4938, 0.0033], ["S", 0.6808, 0.4963, 0.1197], ["W", 0.0116, 0.3271, 0.0609], ["S", 0.6778, 0.9942, 0.0028], ["S", 0.6791, 0.995, 0.1194], ["O", 0.2355, 0.1863, 0.8987], ["O", 0.4124, 0.7881, 0.5125], ["O", 0.1105, 0.0844, 0.5666], ["B", 0.0764, 0.874, 0.8191], ["B", 0.1997, 0.7828, 0.8714], ["O", 0.016, 0.2176, 0.6046], ["O", 0.2007, 0.2796, 0.2787], ["B", 0.5181, 0.0904, 0.4431], ["O", 0.4186, 0.8369, 0.8073], ["B", 0.6727, 0.484, 0.7014], ["O", 0.1475, 0.0372, 0.6509], ["O", 0.656, 0.5055, 0.5897], ["O", 0.6755, 0.8987, 0.3935], ["O", 0.8396, 0.1537, 0.5061], ["O", 0.3905, 0.9998, 0.6603], ["O", 0.7498, 0.4725, 0.7404], ["B", 0.1846, 0.1055, 0.8565], ["B", 0.9966, 0.2736, 0.7128], ["B", 0.7806, 0.3972, 0.8316], ["B", 0.372, 0.7276, 0.8396], ["O", 0.7087, 0.7383, 0.6093], ["O", 0.3188, 0.2846, 0.6512], ["O", 0.4198, 0.9012, 0.5876], ["B", 0.8934, 0.8555, 0.3719], ["B", 0.2147, 0.4815, 0.7523], ["O", 0.9825, 0.6948, 0.4476], ["O", 0.8822, 0.9033, 0.4159], ["B", 0.4875, 0.8899, 0.5467], ["B", 0.6458, 0.5951, 0.6279], ["O", 0.2166, 0.6053, 0.7433], ["B", 0.7698, 0.4967, 0.5773], ["B", 0.8241, 0.0838, 0.2537], ["B", 0.8746, 0.3939, 0.4101], ["O", 0.2938, 0.4202, 0.9031], ["B", 0.8587, 0.7996, 0.7763], ["O", 0.3988, 0.412, 0.3332], ["O", 0.2524, 0.1592, 0.7257], ["O", 0.1368, 0.5151, 0.3148], ["O", 0.014, 0.8986, 0.3417], ["B", 0.6348, 0.5091, 0.4411], ["B", 0.9148, 0.1202, 0.6409], ["O", 0.5248, 0.9418, 0.3466], ["O", 0.9647, 0.1756, 0.258], ["B", 0.8947, 0.285, 0.4878], ["B", 0.6629, 0.2674, 0.6059], ["O", 0.4958, 0.8338, 0.23], ["O", 0.217, 0.8584, 0.4237], ["O", 0.5817, 0.3912, 0.4713], ["O", 0.3394, 0.4934, 0.7697], ["B", 0.4339, 0.5509, 0.8065], ["O", 0.9035, 0.6094, 0.5725], ["O", 0.3199, 0.9668, 0.3464], ["O", 0.4618, 0.9092, 0.7235], ["O", 0.0329, 0.4298, 0.9014], ["O", 0.7302, 0.5976, 0.6718], ["O", 0.5432, 0.9848, 0.4344], ["O", 0.5601, 0.5045, 0.3995], ["B", 0.7093, 0.3731, 0.345], ["B", 0.0566, 0.4104, 0.3485], ["O", 0.7566, 0.2735, 0.8554], ["B", 0.0906, 0.9922, 0.6043], ["O", 0.719, 0.1181, 0.2574], ["O", 0.7448, 0.6306, 0.4575], ["O", 0.428, 0.6402, 0.8418], ["B", 0.6847, 0.8372, 0.7248], ["O", 0.1587, 0.7182, 0.3527], ["B", 0.7635, 0.907, 0.4315], ["O", 0.9135, 0.7726, 0.8126], ["O", 0.7919, 0.7541, 0.3391], ["O", 0.692, 0.4454, 0.8425], ["O", 0.5026, 0.1407, 0.4885], ["O", 0.1706, 0.6932, 0.4896], ["O", 0.198, 0.8455, 0.915], ["O", 0.531, 0.1976, 0.411], ["B", 0.8384, 0.2186, 0.8603], ["B", 0.2786, 0.6768, 0.5086], ["O", 0.2162, 0.7921, 0.7008], ["O", 0.1657, 0.3068, 0.5355], ["O", 0.2713, 0.7068, 0.8735], ["O", 0.1208, 0.9458, 0.7723], ["B", 0.7513, 0.8547, 0.6365], ["O", 0.4958, 0.5249, 0.6411], ["O", 0.9158, 0.7814, 0.5171], ["O", 0.714, 0.3002, 0.6545], ["O", 0.4303, 0.3709, 0.2487], ["O", 0.5157, 0.105, 0.2934], ["O", 0.3638, 0.5892, 0.2443], ["B", 0.9195, 0.7549, 0.2514], ["O", 0.921, 0.7138, 0.2098], ["B", 0.3428, 0.3552, 0.2876], ["O", 0.8703, 0.976, 0.6268], ["O", 0.1364, 0.7863, 0.8292], ["B", 0.4543, 0.0198, 0.6152], ["O", 0.5396, 0.1493, 0.5955], ["O", 0.0335, 0.2795, 0.3374], ["B", 0.4911, 0.8566, 0.7637], ["B", 0.3364, 0.3254, 0.8933], ["B", 0.2373, 0.1589, 0.675], ["O", 0.0929, 0.9655, 0.861], ["B", 0.1419, 0.668, 0.7262], ["B", 0.145, 0.4125, 0.521], ["O", 0.0011, 0.6133, 0.7304], ["O", 0.6064, 0.398, 0.3294], ["O", 0.7865, 0.9491, 0.2414], ["B", 0.9107, 0.8025, 0.3094], ["B", 0.0691, 0.2475, 0.2918], ["B", 0.1247, 0.7489, 0.4549], ["O", 0.6285, 0.9809, 0.542], ["B", 0.5663, 0.4406, 0.8448], ["O", 0.4722, 0.3616, 0.8815], ["O", 0.2925, 0.7405, 0.2808], ["O", 0.7459, 0.3605, 0.5695], ["O", 0.6657, 0.8495, 0.6775], ["O", 0.8933, 0.1459, 0.8652], ["O", 0.5328, 0.3812, 0.6983], ["O", 0.8206, 0.3125, 0.4512], ["B", 0.8831, 0.5158, 0.7549], ["O", 0.1083, 0.3509, 0.7447], ["B", 0.8024, 0.251, 0.6671], ["B", 0.7323, 0.0176, 0.5086], ["O", 0.6007, 0.8298, 0.7636], ["O", 0.9856, 0.1592, 0.6906], ["O", 0.894, 0.4636, 0.8012], ["B", 0.383, 0.7198, 0.2517], ["O", 0.8051, 0.8295, 0.7402], ["B", 0.5238, 0.4393, 0.3545], ["O", 0.789, 0.435, 0.386], ["B", 0.4497, 0.0049, 0.3294], ["O", 0.2568, 0.5484, 0.5217], ["B", 0.1949, 0.6573, 0.3159], ["B", 0.0959, 0.2014, 0.5704], ["B", 0.2303, 0.8498, 0.3739], ["B", 0.539, 0.2592, 0.459], ["O", 0.7422, 0.9201, 0.4794], ["O", 0.5386, 0.5184, 0.8119], ["O", 0.0043, 0.4317, 0.3913], ["O", 0.0219, 0.3932, 0.5003], ["B", 0.6616, 0.1733, 0.2888], ["B", 0.5792, 0.9414, 0.3919], ["B", 0.2, 0.0883, 0.7679], ["B", 0.9477, 0.7493, 0.5635], ["B", 0.4485, 0.3987, 0.6636], ["O", 0.7945, 0.1422, 0.6416], ["B", 0.8801, 0.6994, 0.4759], ["O", 0.2365, 0.1688, 0.8116], ["O", 0.9002, 0.3182, 0.705], ["O", 0.0346, 0.8499, 0.5957], ["O", 0.7453, 0.2908, 0.3159], ["B", 0.352, 0.896, 0.6949], ["H", 0.3769, 0.3233, 0.2194], ["H", 0.439, 0.5866, 0.2268], ["H", 0.5067, 0.9237, 0.2395], ["H", 0.6851, 0.8914, 0.237], ["H", 0.0823, 0.3775, 0.9025], ["H", 0.3607, 0.517, 0.8944], ["H", 0.1496, 0.8985, 0.9082], ["H", 0.1018, 0.5182, 0.8867]]}, "structure_after_r2scan": {"lattice_angstrom": [[10.97, 0.0, 0.0], [-5.485, 9.5, 0.0], [0.0, 0.0, 26.87]], "sites_fractional": [["W", 0.1997, 0.6647, 0.0659], ["S", 0.8657, 0.3307, 0.0083], ["S", 0.8662, 0.3308, 0.125], ["W", 0.365, 0.9974, 0.0662], ["S", 0.0315, 0.6622, 0.008], ["S", 0.0341, 0.6637, 0.1243], ["W", 0.1986, 0.1643, 0.0667], ["S", 0.8665, 0.8307, 0.0077], ["S", 0.8663, 0.831, 0.1244], ["W", 0.3652, 0.4976, 0.0666], ["S", 0.0324, 0.1638, 0.0078], ["S", 0.0314, 0.1633, 0.1248], ["W", 0.5328, 0.8309, 0.0662], ["S", 0.1994, 0.4974, 0.0085], ["S", 0.1987, 0.4978, 0.1248], ["W", 0.5335, 0.3308, 0.0665], ["S", 0.199, 0.9985, 0.0086], ["S", 0.1987, 0.997, 0.1249], ["W", 0.7, 0.6644, 0.0662], ["S", 0.3661, 0.3308, 0.0087], ["S", 0.3656, 0.3306, 0.1245], ["W", 0.8651, 0.9973, 0.0661], ["S", 0.5323, 0.6636, 0.008], ["S", 0.5334, 0.6646, 0.1244], ["W", 0.6997, 0.1647, 0.0665], ["S", 0.3662, 0.8316, 0.0077], ["S", 0.3659, 0.8309, 0.1243], ["W", 0.8654, 0.4972, 0.0666], ["S", 0.5327, 0.1643, 0.008], ["S", 0.5323, 0.1637, 0.1248], ["W", 0.0328, 0.8293, 0.0663], ["S", 0.6994, 0.4972, 0.0079], ["S", 0.6994, 0.4978, 0.1249], ["W", 0.0325, 0.33, 0.0664], ["S", 0.6991, 0.998, 0.0078], ["S", 0.6992, 0.9972, 0.1246], ["O", 0.2143, 0.1839, 0.9019], ["O", 0.4198, 0.7874, 0.5106], ["O", 0.09, 0.0748, 0.5692], ["B", 0.0236, 0.8643, 0.8282], ["B", 0.1691, 0.7875, 0.8725], ["O", 0.995, 0.2105, 0.6046], ["O", 0.2342, 0.2775, 0.2723], ["B", 0.5436, 0.0926, 0.4388], ["O", 0.384, 0.8297, 0.802], ["B", 0.6378, 0.4804, 0.699], ["O", 0.1091, 0.0216, 0.6545], ["O", 0.6461, 0.5432, 0.5772], ["O", 0.7139, 0.9136, 0.3911], ["O", 0.8461, 0.1553, 0.5068], ["O", 0.3625, 0.9816, 0.6547], ["O", 0.7158, 0.4721, 0.7375], ["B", 0.1488, 0.1009, 0.8616], ["B", 0.9681, 0.2716, 0.7095], ["B", 0.7606, 0.4197, 0.8352], ["B", 0.3373, 0.7255, 0.8363], ["O", 0.6468, 0.734, 0.6109], ["O", 0.2793, 0.2677, 0.6519], ["O", 0.4315, 0.8909, 0.5883], ["B", 0.9237, 0.8606, 0.3728], ["B", 0.183, 0.4818, 0.7474], ["O", 0.0081, 0.708, 0.4389], ["O", 0.9163, 0.9151, 0.4162], ["B", 0.4981, 0.8835, 0.546], ["B", 0.609, 0.5918, 0.6236], ["O", 0.1733, 0.5984, 0.7396], ["B", 0.7451, 0.5034, 0.5724], ["B", 0.8532, 0.073, 0.2548], ["B", 0.8994, 0.3886, 0.4041], ["O", 0.2699, 0.418, 0.9051], ["B", 0.8899, 0.8537, 0.7747], ["O", 0.4266, 0.4118, 0.329], ["O", 0.2034, 0.1527, 0.7287], ["O", 0.1493, 0.5088, 0.3077], ["O", 0.0349, 0.9098, 0.3376], ["B", 0.663, 0.5136, 0.4361], ["B", 0.8861, 0.1137, 0.6386], ["O", 0.5537, 0.9407, 0.3435], ["O", 0.995, 0.1605, 0.2553], ["B", 0.9073, 0.2818, 0.4846], ["B", 0.628, 0.2606, 0.6042], ["O", 0.5219, 0.8265, 0.2291], ["O", 0.2469, 0.851, 0.4167], ["O", 0.6157, 0.3952, 0.4657], ["O", 0.3115, 0.5002, 0.7632], ["B", 0.3975, 0.5479, 0.8028], ["O", 0.8835, 0.6019, 0.5682], ["O", 0.3456, 0.9589, 0.3391], ["O", 0.4375, 0.8916, 0.7178], ["O", 0.0314, 0.4635, 0.9118], ["O", 0.6915, 0.5869, 0.6656], ["O", 0.5702, 0.9876, 0.431], ["O", 0.5888, 0.5069, 0.3945], ["B", 0.7367, 0.3728, 0.34], ["B", 0.0802, 0.4038, 0.3425], ["O", 0.7516, 0.3179, 0.8686], ["B", 0.0654, 0.9801, 0.6063], ["O", 0.7539, 0.1163, 0.2546], ["O", 0.7695, 0.6355, 0.4543], ["O", 0.385, 0.6311, 0.839], ["B", 0.6787, 0.8523, 0.7301], ["O", 0.17, 0.714, 0.3445], ["B", 0.796, 0.9175, 0.4306], ["O", 0.8711, 0.7747, 0.8158], ["O", 0.8213, 0.7402, 0.3466], ["O", 0.6685, 0.4654, 0.8412], ["O", 0.5295, 0.145, 0.484], ["O", 0.1803, 0.6887, 0.4851], ["O", 0.1653, 0.8407, 0.9179], ["O", 0.5556, 0.1979, 0.4059], ["B", 0.8224, 0.2539, 0.8778], ["B", 0.2865, 0.675, 0.5073], ["O", 0.1876, 0.8004, 0.704], ["O", 0.1641, 0.3059, 0.5411], ["O", 0.244, 0.7156, 0.8718], ["O", 0.0425, 0.943, 0.7757], ["B", 0.7156, 0.8535, 0.6389], ["O", 0.4586, 0.4966, 0.6303], ["O", 0.9481, 0.787, 0.5115], ["O", 0.6831, 0.2941, 0.6522], ["O", 0.4678, 0.3835, 0.2444], ["O", 0.5447, 0.098, 0.2875], ["O", 0.3813, 0.5807, 0.2409], ["B", 0.9183, 0.7246, 0.2559], ["O", 0.8974, 0.663, 0.2168], ["B", 0.3754, 0.3581, 0.2828], ["O", 0.8348, 0.9682, 0.6246], ["O", 0.1016, 0.7942, 0.8313], ["B", 0.4414, 0.0048, 0.6128], ["O", 0.5149, 0.1363, 0.5922], ["O", 0.0687, 0.2772, 0.3322], ["B", 0.4686, 0.8532, 0.7613], ["B", 0.3128, 0.3237, 0.8945], ["B", 0.1945, 0.1458, 0.6775], ["O", 0.0518, 0.9629, 0.8677], ["B", 0.1066, 0.671, 0.7257], ["B", 0.1498, 0.4135, 0.5232], ["O", 0.9663, 0.6225, 0.7302], ["O", 0.6351, 0.3994, 0.3244], ["O", 0.805, 0.9328, 0.2495], ["B", 0.9298, 0.7935, 0.3123], ["B", 0.1025, 0.2408, 0.2872], ["B", 0.1468, 0.7497, 0.4481], ["O", 0.6384, 0.9732, 0.5402], ["B", 0.5366, 0.446, 0.8433], ["O", 0.4465, 0.3609, 0.8798], ["O", 0.3107, 0.7346, 0.2753], ["O", 0.6978, 0.362, 0.5688], ["O", 0.6449, 0.8494, 0.6824], ["O", 0.8701, 0.1776, 0.8891], ["O", 0.4966, 0.376, 0.6971], ["O", 0.8407, 0.304, 0.4445], ["B", 0.8493, 0.5221, 0.754], ["O", 0.0817, 0.3468, 0.7403], ["B", 0.7759, 0.2497, 0.6637], ["B", 0.7454, 0.0159, 0.5076], ["O", 0.5889, 0.8444, 0.7673], ["O", 0.9512, 0.1512, 0.6892], ["O", 0.8626, 0.4699, 0.8], ["B", 0.4039, 0.7124, 0.2484], ["O", 0.8061, 0.8639, 0.742], ["B", 0.5529, 0.441, 0.3498], ["O", 0.8185, 0.4357, 0.3805], ["B", 0.4774, 0.9995, 0.324], ["O", 0.2623, 0.5486, 0.525], ["B", 0.2083, 0.6511, 0.309], ["B", 0.0818, 0.1959, 0.5727], ["B", 0.2526, 0.8438, 0.3665], ["B", 0.5664, 0.2616, 0.4535], ["O", 0.7673, 0.9256, 0.4784], ["O", 0.4981, 0.5112, 0.8091], ["O", 0.0283, 0.4212, 0.3863], ["O", 0.0309, 0.3937, 0.499], ["B", 0.6908, 0.1687, 0.2847], ["B", 0.6104, 0.9467, 0.389], ["B", 0.143, 0.0896, 0.7709], ["B", 0.946, 0.7465, 0.5595], ["B", 0.4107, 0.3812, 0.6608], ["O", 0.7699, 0.1426, 0.6371], ["B", 0.9066, 0.7062, 0.4695], ["O", 0.19, 0.1613, 0.815], ["O", 0.8748, 0.319, 0.7008], ["O", 0.0086, 0.8379, 0.5973], ["O", 0.7703, 0.2869, 0.312], ["B", 0.3258, 0.8862, 0.6927], ["H", 0.4181, 0.3324, 0.215], ["H", 0.4578, 0.5747, 0.2256], ["H", 0.5278, 0.9163, 0.2357], ["H", 0.7028, 0.8813, 0.2463], ["H", 0.066, 0.3977, 0.91], ["H", 0.3339, 0.5132, 0.8938], ["H", 0.114, 0.8918, 0.9144], ["H", 0.1092, 0.5499, 0.8983]]}, "definitions": "The barrier for holes is the channel's valence edge less the insulator's, and that for electrons is the insulator's conduction edge less the channel's. By our own rule, the glass's valence edge passes over one filled level for every 20 anions, which in oxides usually puts it 0.2 to 0.7 eV under the highest, and with nitrogen can put it further. Its conduction edge passes over up to as many empty levels that are spread over fewer than ten atoms.", "run_times": ["r²SCAN and HSE06 on the channel in our DFT code, 2 runs (3 to 12 atoms): 22 to 28 s each on 16 vCPUs (AMD EPYC, Intel Xeon).", "melt, quench and vibrations of the glass with PET-MAD, 6 runs (130 atoms): 1,594 to 1,760 s each on 4 vCPUs (Intel Xeon).", "r²SCAN relaxation of the glass in our DFT code, 6 runs (130 atoms): 505 to 1,236 s each on 16 vCPUs (AMD EPYC, Intel Xeon).", "levels of the glass in our DFT code, once with HSE06 and twice with dielectric-dependent PBE0, 6 runs (130 atoms): 222 to 370 s each on 16 vCPUs (AMD EPYC, Intel Xeon).", "melt and quench of the film with PET-MAD, 16 runs (157 atoms): 2,784 to 7,481 s each on 4 vCPUs (AMD EPYC).", "relaxation of the sheet on the film with PET-MAD and D3, 16 runs (193 atoms): 373 to 783 s each on 4 vCPUs (AMD EPYC, Intel Xeon).", "r²SCAN+rVV10 relaxation of the stack in our DFT code, 16 runs (193 atoms): 59 to 143 s each on 16 vCPUs (AMD EPYC, Intel Xeon)."]}